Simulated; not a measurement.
{"formula": "Ta5Nb", "space_group": "Cmmm", "property": "optical response and colour of a metal", "method": {"name": "r²SCAN", "program": "dft", "known_error": "In our tests on 21 metals, its reflectance near 633 nm missed the measured one by 4 percentage points in the median, but by 19 to 28 in copper, TiN and AuAl₂, and in an earlier test by 38 in VN."}, "notes": ["The spectrum is that of independent particles, without local fields or spin–orbit coupling. The free electrons' damping isn't calculated, but taken as 0.1 eV. The transitions between bands are smeared by 0.1 eV, and their lifetimes, which would smooth peaks and dips, are left out.", "A reflectance is a flat surface's at normal incidence, and the colour is that of its mirror reflection in daylight. They and ε are means over polarisations. The film is free-standing and has that mean ε, and the sunlight is AM1.5G. The sphere is far smaller than the wavelength, and a value for a range is a mean over photon energy. The dip is the lowest clear local minimum from 390 to 750 nm, and its place is only rough.", "The lowest plasmon is taken as the first energy at which ε₁ rises through zero with an ε₂ under 2, or under 5 if that zero is sharp. The strongest peak of energy loss can lie far higher. Over 8 eV ε₁ often grazes zero, so the plasmon can be many eV wide, and another zero could have counted. Its energy hasn't been tested against measurement."], "structure": {"cell": {"a": 4.673, "b": 14.044, "c": 3.301}, "sites": [["Ta", "2a", 0, 0, 0], ["Ta", "4i", 0, 0.3356, 0], ["Ta", "4j", 0, 0.1692, 0.5], ["Nb", "2c", 0.5, 0, 0.5]], "relaxed_in": "r²SCAN", "starting_structure": "a calculated one from the Alexandria database"}, "values": {"unscreened_plasma_energy_of_free_electrons_eV": 7.8, "least_unscreened_plasma_energy_over_polarisations_eV": 7.45, "polarisation_of_plasmon_and_onset": "along c", "lowest_plasmon_eV": 21.68, "interband_onset_eV": null, "reflectance_percent": {"450 nm": 44, "550 nm": 37, "633 nm": 53, "650 nm": 59}, "permittivity_at_633_nm": {"ε1": -4.1, "ε2": 7.3}, "dip_in_reflectance": {"wavelength_nm": 560, "reflectance_percent": 37}, "interband_ε2": {"0.5 eV": 42, "0.75 eV": 13, "1 eV": 8.8, "1.25 eV": 8.5, "1.5 eV": 8.0, "2 eV": 6.7, "3 eV": 16, "5 eV": 17}, "plasmonic_quality_−ε1/ε2_at_633_nm": 0.56, "colour_CIELAB": {"L*": 69, "a*": 10, "b*": -4, "C*": 11}, "sunlight_absorbed_by_an_opaque_piece_percent": 32, "daylight_through_a_10_nm_film_percent": 42, "width_of_hyperbolic_range_eV": 0.0, "absorption_of_a_small_sphere_in_water_um2_per_um3": {"400 to 700 nm": 18, "700 to 1350 nm": 3.7}, "mean_interband_ε2_from_800_to_2500_nm": 13}, "ground_state": {"method": "r²SCAN", "program": "dft", "energy_above_hull_meV_per_atom": 8, "magnetic_order": "none"}, "notes_on_the_results": {"notes": ["The free electrons' plasma energy is 7.80 eV (7.5 along a, 7.4 along b and 8.4 along c). The plasmon is given for light polarised along c, where the crystal conducts best. That polarisation's ε₁ first rises through zero at 2.12 eV, but with an ε₂ of 8.5 that is too damped to count as a plasmon. The lowest zero that is sharp, or has little loss, is the plasmon at 21.68 eV.", "Up to 8 eV, the mean ε₂ of the transitions between bands has local peaks of 17 at 3.2 eV and 22 at 5.6 eV. For light polarised along c, the ε₂ of the transitions between bands is already over 1 at 0.3 eV, the lowest energy that is looked at, so no onset is given. A clear window, in which it stays under 1 just above the plasmon, is looked for only where the plasmon lies under 5 eV.", "At 633 nm, depending on the polarisation, it reflects 54% along a, 52% along b and 52% along c, a contrast of 2 points.", "Between 0.5 and 5 eV, a small sphere of it in water absorbs with its most prominent peak at 1.98 eV, where its cross-section for each volume is 29 μm² per μm³ and ε is −3.8 + 7.1i for the polarisation that absorbs most. The sphere's plasmon needs ε₁ near −3.5 and a small ε₂.", "From 5.41 eV to 5.51 eV, ε₁ is negative for one polarisation and positive for another. But to count as hyperbolic it has to be larger in size than ε₂ in both, and no such range is 0.05 eV wide. Within that stretch it comes nearest at 5.45 eV, where ε is −0.86 + 21i along a, −1.1 + 23i along b and 0.96 + 20i along c."]}, "run_times": {"this_property": ["r²SCAN single point with independent-particle optics (6 atoms, 486 k-points, 105 bands, k·p interpolation between the k-points): 2.3 min on 4 vCPUs (Intel Xeon)."]}}